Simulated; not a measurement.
{"formula": "Cs5Np2F12", "space_group": "C2/m", "property": "magnetic ground state among collinear orders", "method": {"name": "r²SCAN", "program": "dft", "known_error": "On compounds of Ce, Yb and the actinides in our tests, it told rightly whether a magnet has a net moment or is an antiferromagnet in 29 of 41, and gave moments to 30 of 43 that have no magnetic order."}, "notes": ["The moments are spins alone, and a site's is that within a sphere whose radius is about 0.4 of its atom's shortest bond.", "The values with spin–orbit coupling rest on a further run, with no atom moved and the spins started along c. All the others leave it out. A small change in an actinide's spin doesn't show that the coupling matters little.", "The polarisation is averaged over about 0.1 eV.", "A partly filled 5f shell has several states in r²SCAN, and a calculation can end in one that is up to 0.1 eV per atom above the lowest, with another gap and another ranking of the magnetic orders.", "The moments on neptunium are the spins alone, without the orbital moment, which opposes the spin and is usually as large or larger. The real moments on neptunium, and their order, may be quite different, or they may vanish.", "r²SCAN can give a metal moments that are too large, or that the real one lacks, and can choose the wrong order."], "caution": "Some of these results are doubtful; see the notes after them.", "structure": {"cell": {"a": 14.262, "b": 8.179, "c": 7.998, "beta": 116.49}, "sites": [["Cs", "2a", 0, 0, 0], ["Cs", "4i", 0.2437, 0, 0.4538], ["Cs", "4i", 0.3538, 0, 0.9685], ["Np", "4h", 0, 0.2491, 0.5], ["F", "4i", 0.0137, 0, 0.3576], ["F", "4i", 0.4143, 0, 0.3582], ["F", "8j", 0.0604, 0.3004, 0.2784], ["F", "8j", 0.1728, 0.2009, 0.6913]], "relaxed_in": "r²SCAN", "starting_structure": "a calculated one from the Alexandria database"}, "values": {"magnetic_order": "ferromagnetic", "kind_of_order_is_decided_in_this_method": false, "net_moment_μB_per_formula_unit": 7.0, "magnetisation_T": 0.2, "site_moments_μB": {"Np": 3.03}, "spin_polarisation_at_fermi_level_percent": 100, "whole_band_gap_of_the_insulating_spin_eV": 6.39, "with_spin_orbit": {"sizes_of_spin_moments_μB": {"Np": 2.9}, "net_spin_moment_μB_per_formula_unit": 6.74}, "without_it_on_the_same_k_points": {"sizes_of_spin_moments_μB": {"Np": 3.03}, "net_spin_moment_μB_per_formula_unit": 7.0}, "list_of_orders": [{"order": "spins opposed in all of the Np–Np pairs at 4.07 Å, none at 4.10 Å, half at 7.13 Å and all at 7.99 Å", "energy_meV_per_magnetic_atom": -8.2}, {"order": "spins opposed in all of the Np–Np pairs at 4.07 Å, none at 4.10 Å, half at 7.13 Å and none at 7.99 Å", "energy_meV_per_magnetic_atom": -8.2}, {"order": "spins opposed in none of the Np–Np pairs at 4.07 Å, none at 4.10 Å, none at 7.13 Å and all at 7.99 Å", "energy_meV_per_magnetic_atom": -0.4}, {"order": "spins opposed in none of the Np–Np pairs at 4.07 Å, none at 4.10 Å, all at 7.13 Å and none at 7.99 Å", "energy_meV_per_magnetic_atom": -0.3}, {"order": "parallel spins", "energy_meV_per_magnetic_atom": 0}]}, "ground_state": {"method": "r²SCAN", "program": "dft", "energy_above_hull_meV_per_atom": 7}, "notes_on_the_results": {"notes": ["By their coarse meshes of k-points, the list's energies can be several meV off.", "The crystal's relaxation moved far from the starting structure.", "The magnetic order is undecided, since an order that lay near or below parallel spins in rougher runs has no final run on this structure. The values are for the lowest that has one.", "This is the lowest state found from 17 collinear starts. The list's distances and energies, per Np, are from rougher runs with fewer k-points, on the structure to which parallel spins first relaxed. With the two compared states relaxed and with the full k-points, the best other state lies 6.4 meV per Np higher. The list leaves out further states, from −0.3 up.", "Parallel spins gain 17.3 meV per Np by a distortion that changes the crystal's symmetry, to which an opposed order led. Much of that gain may come from another filling of the f orbitals, and not from the atoms' moves.", "A distortion to a lower symmetry shifts atoms by up to 0.02 Å, which is averaged out in the structure that is given.", "Another order, which lay 8.2 meV per Np below parallel spins in the rougher runs, has no final run on this state's structure. So their lead may be smaller.", "It is a half-metal, with its gap in the minority spin. r²SCAN puts the filled 5f levels of neptunium too high and the empty ones too low, which can close a gap, and then makes its magnetic order and spin polarisation unreliable. Such salts are usually insulators, so the real crystal may well have a gap."]}}